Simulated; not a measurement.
{"formula": "Sr3Pt3Zn8", "space_group": "Immm", "property": "Bader charges", "method": {"name": "r²SCAN, with Bader's analysis of the density", "program": "our DFT code", "known_error": "In our tests on over 100 crystals, our DFT code's and VASP's mean charges of an element differed by 0.01 e in the median, and by about 0.3 e at most, in perchlorates, where our DFT code's match a calculation with all the electrons."}, "notes": ["Sites are numbered by element in the order of the structure's list, and are given only where an element's atoms differ by 0.05 e or more.", "A Bader charge is not an oxidation state: in a salt it's usually smaller, and in an alloy it also counts how the atoms share the space.", "Our own script averages the atoms' charges, and gives any maximum of the density on a bond between two like atoms of a non-metal or metalloid to those atoms.", "Electrons between the atoms, as in an electride, count as an atom's unless the density has a maximum there.", "The values leave out spin–orbit coupling."], "caution": "The crystal's structure or ground state is in some doubt; see the notes after the results.", "structure": {"cell": {"a": 4.364, "b": 10.356, "c": 12.748}, "sites": [["Sr", "2a", 0, 0, 0], ["Sr", "4i", 0, 0, 0.3341], ["Pt", "2d", 0.5, 0, 0.5], ["Pt", "4h", 0, 0.2538, 0.5], ["Zn", "8l", 0, 0.2837, 0.1076], ["Zn", "8l", 0, 0.3141, 0.3064]], "relaxed_in": "r²SCAN", "starting_structure": "a calculated one from the Alexandria database"}, "values": {"mean_charges_e": {"Sr": 1.39, "Pt": -1.21, "Zn": -0.07}, "charges_of_unlike_sites_e": {"Sr1": 1.44, "Sr2": 1.37, "Pt1": -1.11, "Pt2": -1.26, "Zn1": 0.07, "Zn2": -0.2}, "mean_basin_volumes_Å3": {"Sr": 19.6, "Pt": 26.1, "Zn": 18.9}}, "ground_state": {"method": "r²SCAN", "program": "our DFT code", "energy_above_hull_meV_per_atom": 78, "magnetic_order": "none"}, "notes_on_the_results": {"notes": ["The remaining notes are on the crystal's structure and ground state.", "The crystal's relaxation moved far from the starting structure."]}, "run_times": {"this_property": ["Our DFT code, r²SCAN single point with Bader charges (14 atoms, 324 k-points): 15 s on 16 vCPUs (AMD EPYC)."]}}